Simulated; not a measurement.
{"formula": "CaTe", "space_group": "Fm-3m", "property": "quasiparticle band gap", "method": {"name": "G₀W₀ from r²SCAN, without phonons or spin–orbit coupling, but for the values that name the coupling", "program": "dft", "known_error": "In our tests on 16 semiconductors with heavy atoms, none an oxide, G₀W₀ from r²SCAN missed the measured band gap by 0.2 eV on average without spin–orbit coupling, and by 0.13 with it."}, "notes": ["For the gap with spin–orbit coupling, each band edge is moved as the coupling moves it in r²SCAN.", "Excitons absorb light below this gap: by some tens of meV in a covalent semiconductor, by up to several tenths of an eV in an oxide, and by 1 to 4 eV where molecular ions or separate groups, such as NO₂⁻ or VO₄³⁻, hold them.", "The DFT code gives the quasiparticle levels, and our own scripts extrapolate them in plane waves and k-points and interpolate them onto a denser mesh of k-points."], "caution": "The crystal's structure or ground state is in some doubt; see the notes after the results.", "structure": {"cell": {"a": 6.347}, "sites": [["Ca", "4a", 0, 0, 0], ["Te", "4b", 0.5, 0.5, 0.5]], "relaxed_in": "r²SCAN+rVV10", "starting_structure": "a measured one from the Crystallography Open Database"}, "values": {"band_gap_eV": 3.19, "gap_type": "indirect", "valence_top_at": "Γ", "conduction_bottom_at": "X", "least_direct_gap_eV": 4.37, "least_direct_gap_at": "X", "numerical_error_eV": 0.06, "quasiparticle_weight_at_valence_top": 0.79, "quasiparticle_weight_at_conduction_bottom": 0.8, "gap_between_the_same_states_in_r²SCAN_eV": 1.92, "gap_between_the_same_states_with_bare_exchange_eV": 7.9, "band_gap_with_spin_orbit_eV": 2.91, "least_direct_gap_with_spin_orbit_eV": 4.14}, "measured": ["Measured: optical gap 4.1 eV."], "ground_state": {"method": "r²SCAN+rVV10", "program": "dft", "energy_above_hull_meV_per_atom": 0, "band_gap_eV": 1.88, "band_gap_with_spin_orbit_eV": 1.6, "magnetic_order": "none"}, "notes_on_the_results": {"notes": ["G₀W₀ starts from r²SCAN without rVV10, whose gap on this structure is 1.92 eV.", "On 128 k-points, with the screening and the empty bands cut off at 100 eV, G₀W₀'s gap is an unconverged 3.06 eV. Extrapolating the mesh, from 64 and 128 points, changes that by +0.03 eV. Extrapolating the basis, by runs with harder PAW files and cutoffs of up to 600 eV on a coarser mesh, changes it by +0.10 eV. The numerical error is about ±0.06 eV, mostly from the basis.", "The remaining notes are on the crystal's structure and ground state.", "Learned potentials relaxed some other structures of this formula and put them higher, and DFT didn't calculate them, so one may still be lower."]}, "run_times": {"this_property": ["G₀W₀@r²SCAN quasiparticle energies with their ground state, 6 runs (2 atoms): from 6 s (2×2×2 k-mesh, 158 bands, 100 eV screening cutoff) to 48 s (2×2×2 k-mesh, 2,147 bands, 600 eV screening cutoff) on 4 vCPUs (AMD EPYC), summing to 1.8 min.", "r²SCAN+rVV10 single point with band energies (2 atoms, 5×5×5 k-mesh, bands at 9 k-points): 5 s on 4 vCPUs (AMD EPYC).", "r²SCAN single point, 2 runs (2 atoms): 4 s (5×5×5 k-mesh) and 4 s (9×9×9 k-mesh) on 4 vCPUs (AMD EPYC).", "r²SCAN single point with band energies, 4 runs (2 atoms, 5×5×5 k-mesh): from 3 s (bands at 13 k-points) to 6 s (bands at 48 k-points) on 4 vCPUs (AMD EPYC), summing to 15 s.", "r²SCAN+SOC single point with band energies (2 atoms, 5×5×5 k-mesh, with a search for the band edges over many further k-points): 7 s on 4 vCPUs (AMD EPYC).", "Together these used 9.5 vCPU-minutes."]}}